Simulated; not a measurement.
{"formula": "AgInSiSe4", "space_group": "I-4", "property": "surface energy and band edges", "of": {"face": "(1 1 0)", "terminations": ["half a plane of Se, with In at 0.22 Å beneath it as cut", "half a plane of Se, with Se at 1.59 Å and AgSi at 1.81 Å beneath it as cut"]}, "method": {"name": "r²SCAN+rVV10 on a slab, with HSE06 for the band edges that are marked so", "program": "dft", "known_error": "In our tests on ten faces, ionisation energies were on average 0.4 eV off in HSE06 and 0.8 in r²SCAN, and up to 1.1 and 1.7 too low (MgO), and seven faces' affinities 0.3 and 0.4 eV off on average, and up to 0.9 and 1.2; the surface energy is untested."}, "notes": ["The band edges given are the crystal's own.", "Broken Si–Se bonds may be left dangling, and a face that rebonds can have a far lower energy and other band edges.", "The surface stress is rough: in our test on one face of a metal, it went from 0.8 to 1.9 N/m with the mesh and the thickness.", "The cut leaves half of one plane on each side, and a face that ends in a whole plane can have very different values.", "The cut breaks 3.4 Ag–Se (2.66 Å), 3.4 In–Se (2.61 Å) and 1.1 Si–Se (2.29 Å) bonds per nm², for the two new faces together.", "The slab's two sides differ, so its energy and stress are their means, and any pair of numbers is in the order of the terminations.", "The slab is bare and stoichiometric. A learned potential (PET-OMat) chose its cut and starting positions, from which r²SCAN+rVV10 relaxed it, with its middle held. A reconstruction may have been missed.", "The remaining notes are on the crystal's structure and ground state.", "r²SCAN+rVV10 puts Cu's and Ag's filled d levels too high, so such a compound's gap is typically 0.6 to 1.1 eV too narrow, and can close."], "caution": "Some of these results are doubtful; see the notes after them.", "values": {"mean_surface_energy_J_per_m2": 0.75, "ionisation_energy_eV": [5.62, 6.67], "electron_affinity_eV": [3.94, 4.99], "ionisation_energy_hse06_eV": [5.88, 7.12], "electron_affinity_hse06_eV": [3.61, 4.86], "work_function_eV": [4.86, 5.91], "mean_tensile_surface_stress_averaged_over_directions_N_per_m": 0.3, "outer_atoms_move_out_from_slab_middle_A": [{"Se": 0.24}, {"Se": 0.02}]}, "structure": {"cell": {"a": 5.755, "c": 10.716}, "sites": [["Ag", "2a", 0, 0, 0], ["In", "2c", 0, 0.5, 0.25], ["Si", "2b", 0, 0, 0.5], ["Se", "8g", 0.1952, 0.2497, 0.6287]], "relaxed_in": "r²SCAN+rVV10", "starting_structure": "a calculated one, made by putting other elements into a structure from the Materials Project or the Crystallography Open Database and relaxing it with the learned potential PET-OMat", "slab": {"atoms": 84, "thickness_A": 24.4, "surface_cell": {"a": 6.73, "b": 13.33, "gamma": 103.5}}}, "ground_state": {"method": "r²SCAN+rVV10", "program": "dft", "energy_above_hull_meV_per_atom": 0, "magnetic_order": "none"}, "notes_on_the_results": {"notes": ["Relaxing moves In atoms by up to 1.2 Å, so the values are of a face that has rearranged, and may no longer end as it was cut.", "The slab has next to no gap, because its faces have states of their own or charge passes between them. Moments or a larger reconstruction could open a gap and lower the energy.", "HSE06 was run on a mesh that is coarse for a slab with no gap, so its band edges are less sure.", "Another cut of this face, which the learned potential puts about as low or lower, wasn't calculated to the end or failed a check."]}, "run_times": {"this_property": ["The learned potential PET-OMat, first guess at the structure, which DFT may not use (7 atoms): 7 s on 4 vCPUs (Intel Xeon).", "The learned potential PET-OMat, screening and relaxations of candidate slabs, 4 runs (at most 128 atoms): from 93 s (1 face) to 4.5 min (14 faces) on 16 vCPUs, summing to 9.3 min.", "r²SCAN+rVV10 single point, 25 runs: from 12 s (14 atoms, 112 k-points) to 7.3 min (84 atoms, 45 k-points, cell with vacuum) on 16 vCPUs (AMD EPYC), summing to 45 min.", "r²SCAN+rVV10 single point, 5 runs: from 10 s (7 atoms, 54 k-points) to 31 s (14 atoms, 45 k-points) on 4 vCPUs, summing to 99 s.", "r²SCAN+rVV10 relaxation in a fixed cell, 5 runs (cell with vacuum): from 35 s (42 atoms, 4 k-points, 6 steps) to 8.0 min (84 atoms, 18 k-points, 10 steps) on 16 vCPUs (AMD EPYC), summing to 16 min.", "r²SCAN+rVV10 single point with band energies, 2 runs (cell with vacuum): 2.1 min (56 atoms, 16 k-points, bands at 20 k-points) and 12 min (84 atoms, 45 k-points, bands at 17 k-points) on 16 vCPUs (AMD EPYC).", "r²SCAN+rVV10 single point with band energies (7 atoms, 4×4×4 k-mesh, bands at 1 k-point): 7 s on 4 vCPUs (AMD EPYC).", "HSE06 single point with band energies (7 atoms, 4×4×4 k-mesh, bands at 1 k-point): 17 s on 16 vCPUs (AMD EPYC).", "HSE06 single point, 2 runs (cell with vacuum): 83 s (42 atoms, 4 k-points) and 8.0 min (56 atoms, 6 k-points) on 16 vCPUs (AMD EPYC).", "r²SCAN+rVV10 single point (7 atoms, 72 k-points): 8 s on 4 vCPUs (AMD EPYC 9R45).", "Together these used 25 vCPU-hours.", "These runs were for 6 cuts of its faces together."]}}